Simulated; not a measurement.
{"formula": "MgCd7O8", "space_group": "P3m1", "property": "point defect", "of": {"defect": "interstitial O"}, "method": {"name": "r²SCAN supercell at one k-point, searched from several starting structures in PBEsol, corrected for its size, and set against HSE06's band edges", "program": "VASP 6.6.1, with our DFT code for the band edges and the permittivity, and pydefect 0.10.1 for the correction"}, "notes": ["Charges from +2 to −2 were calculated, in a supercell of 96 atoms whose images lie 11.2 Å apart. There, at one mean-value k-point, away from Γ, VASP relaxed 18 defect structures with PBEsol, and then, with r²SCAN, the best at each charge that the defect held. A relaxation stops, often at its first step in the second functional, once it is predicted to gain under 4 meV more in the first or 8 meV in the second, and that gain is counted. One that runs out of steps may have up to 50 meV left. The size correction (after Kumagai and Oba) uses a static permittivity of 9.7 to 11.0 by axis, from our DFT code's perturbation theory with r²SCAN. That functional gives this crystal a direct gap of only 0.51 eV, so the permittivity is a rough one, from a coarse k-mesh that avoids the points of high symmetry.", "Each charge's spin was chosen at a k-point that splits degenerate levels, and in PBEsol unless another came close there, so a higher one may be the true one. Only its likeliest places were calculated, so a lower one may have been missed. Only the nearest neighbours are listed, so longer bonds may be left out.", "The remaining notes are on the crystal's structure and ground state.", "The gap of an oxide of Zn, Cd, In or tetravalent Sn in r²SCAN is often half the real one."], "caution": "Some of these results are doubtful; see the notes after them.", "structure": {"cell": {"a": 7.184, "c": 5.597}, "sites": [["Mg", "1a", 0, 0, 0], ["Cd", "1b", "1/3", "2/3", 0.4919], ["Cd", "3d", 0.5026, 0.4974, 0.9916], ["Cd", "3d", 0.8376, 0.1624, 0.498], ["O", "1a", 0, 0, 0.3512], ["O", "1b", "1/3", "2/3", 0.8873], ["O", "3d", 0.5019, 0.4981, 0.3877], ["O", "3d", 0.8464, 0.1536, 0.8947]], "relaxed_in": "r²SCAN", "starting_structure": "a calculated one, made by putting other elements into a structure from the Materials Project or the Crystallography Open Database and relaxing it with the learned potential PET-OMat"}, "values": {"stable_charges": null, "transition_levels": null, "formation_energy_with_fermi_level_at_valence_band_top_eV": null, "formation_energy_with_fermi_level_in_mid_gap_eV": null}, "ground_state": {"method": "r²SCAN", "program": "our DFT code", "energy_above_hull_meV_per_atom": 89, "magnetic_order": "none"}, "notes_on_the_results": {"notes": ["The band edges are HSE06's, by our DFT code, 1.5 eV apart. Aligned by the mean electrostatic potential, HSE06's valence-band top lies 0.67 eV below r²SCAN's, and its conduction-band bottom 0.30 eV above r²SCAN's, whose gap is 0.49 eV with the supercell's settings. Unless it is said below, a deep level stays put while those edges move, so its depth changes by that edge's shift.", "The defect's levels aren't settled, since at a charge of +2 a run didn't finish or didn't settle.", "The study goes on without counting those runs of the defect, so none of the numbers below is settled. That leaves no calculated state at a charge of +2, though one there may be stable. It may lie far lower, so any formation energy below may be far too high, and any charge beyond those that were calculated is a guess. As the Fermi level rises through the gap, the defect's charge goes from +1 to 0, then −1. (+1/0) lies 0.84 eV above the valence-band top and 0.62 eV below the conduction-band bottom. (0/−1) lies 1.34 eV above the valence-band top and 0.12 eV below the conduction-band bottom.", "At a charge of −1, with one unpaired electron and 50% of the atoms' spin on one O, it has 6 Cd at 2.30 to 2.43 Å and 3 O at 2.60 to 2.73 Å. At a charge of 0, it has 1 O at 1.53 Å, and one O atom has moved 0.7 Å away from it. At a charge of +1, with one unpaired electron and 79% of the atoms' spin on two O, it has 1 O at 1.40 Å.", "Formation energy, not settled: 2.41 eV with the Fermi level in mid-gap (1.68 eV at the valence-band top and 2.40 eV at the conduction-band bottom), under the conditions of growth that favour the defect most, with a chemical potential, counted from the element at 0 K, of −1.10 eV for O, in equilibrium with O₂ gas at 1000 K and 1 bar. Under the conditions that favour it least, it costs 1.41 eV more. These energies put the crystal 89 meV per atom above its competing phases of other formulas, so it is taken as level with them, which narrows the chemical potentials' range or fixes them.", "At a charge of 0 the defect can capture a hole from the valence-band top, which frees 0.84 eV. Its luminescence isn't settled, since its levels aren't, so these numbers are only for information. The atoms then move, by 4.0 amu^½ Å in mass-weighted distance, and give 0.43 eV to phonons, so the emission peaks at 0.41 eV. Of that relaxation, 0.08 eV is the correction for the cell's size, mostly for the ions' polarisation beyond it. The motion and its forces are only those within the cell. By the forces that set off that motion, the phonons' mean energy is 38 meV, and so the Huang–Rhys factor is 11. That makes the band 0.30 eV wide at half its height in the cold, and 0.38 eV at 300 K. The two states' parabolas cross 0.10 eV up, which is the classical barrier to capture without light. Any error in HSE06's gap passes into these energies.", "At a charge of +2 at least one starting structure didn't settle, or rearranged the whole cell, and is left out."], "on_the_method": {"known_error": "This sort of defect wasn't checked systematically, but donors' levels deeper than 0.1 eV were 0.4 eV from measured ones on average, and anion vacancies' 0.6 eV; formation energies were 0.5 eV off for Schottky and Frenkel pairs, nearly all in halides, and a like calculation of neutral oxygen vacancies was 0.8 eV off."}}, "run_times": {"this_property": ["Our DFT code, r²SCAN single point (16 atoms, 48 k-points): 10 s on 4 vCPUs (Intel Xeon).", "Our DFT code, HSE06 single point (16 atoms, 80 k-points): 66 s on 16 vCPUs (AMD EPYC).", "Our DFT code, r²SCAN single point with band energies (16 atoms, 96 k-points, bands at 4 k-points): 20 s on 4 vCPUs (AMD EPYC).", "Our DFT code, r²SCAN DFPT permittivity and Born charges with their ground state (16 atoms, 36 k-points): 3.5 min on 16 vCPUs (AMD EPYC).", "Our DFT code, r²SCAN DFPT Γ-point phonons with their ground state (16 atoms, 36 k-points): 27 min on 16 vCPUs (AMD EPYC).", "pydefect, finite-size charge corrections, 16 runs: 2 to 3 s each on 4 vCPUs, summing to 38 s.", "Its runs, timed or not, include those on the perfect crystal, and any on an element, but not those behind its hull of competing phases."]}}